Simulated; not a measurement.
{"property": "adsorption energy", "adsorbate": "CF4", "adsorbate_name": "carbon tetrafluoride", "adsorbate_formula": "CF4", "surface": "α-quartz SiO₂(0001) with 9.7 geminal silanols per nm²", "series": ["Adsorption of the fluoromethanes on α-quartz SiO₂(0001) with 9.7 geminal silanols per nm², changing the number of F", "Adsorption of the fluorocarbons on α-quartz SiO₂(0001) with 9.7 geminal silanols per nm², changing the carbon frame", "Adsorption of CFx on α-quartz SiO₂(0001) with 9.7 geminal silanols per nm², changing the number of F", "Adsorption of compounds of C on α-quartz SiO₂(0001) with 9.7 geminal silanols per nm², changing the ligands", "Adsorption of the compounds MF4 on α-quartz SiO₂(0001) with 9.7 geminal silanols per nm², changing the central atom M", "Adsorption of CF4 on hydroxylated SiO₂, changing its form and face"], "definition": "The energy of the slab with one adsorbate, less those of the relaxed clean slab and the free adsorbate, so that a negative one means binding. It has no zero-point, thermal or spin–orbit term.", "method": "Plane-wave PAW DFT, with a dipole correction and Gaussian smearing of 0.01 eV, extrapolated to none. r²SCAN+rVV10 relaxed the slabs at a cutoff of 570 eV with the Γ point. rev-vdW-DF2, RPBE-D3, HSE06-D3 and ωB97M-V are self-consistent single points on those structures, at 510 eV (570 for ωB97M-V). D3 is the dftd3 library's, with zero damping for RPBE and Becke–Johnson damping for HSE06. The free adsorbate is in a box, at Γ. The DFT code's cutoffs are the middle of a smooth edge, and its single points have its search for lower electronic states. The slab's runs have no spin, and that with the adsorbate was tested for a magnetic state.", "slab": "The slab was cut from the bulk crystal, with five planes of Si. Its lowest layers are held at the bulk's places, and their cut bonds are capped with OH. Its top was annealed with the learned potential PET-MAD-S 1.6, and r²SCAN+rVV10 then chose among several forms. Its cell has 35 Si, 84 O and 28 H, and one adsorbate on one side, which is 0.70 per nm².", "search": "The learned potential PET-MAD with D3 and another learned potential proposed poses from 208 starts and 48 further moves. DFT took a few steps in 10 trials, and went on to relax 4. The search was for the whole molecule, and didn't look for its reactions, whose products may lie much lower. Starts were put in contact, so a barrier may lie between the gas and a structure here.", "known_errors": "Against 14 measured energies of small molecules on hydroxylated silica, r²SCAN+rVV10 failed our check. It missed them by 0.51 eV on average (95% of their mean), mostly binding too strongly, and changes between like cases by 0.30 eV (326%). The other methods' errors in the energies were 83% in rev-vdW-DF2, 78% in RPBE-D3, 101% in HSE06-D3 and 93% in ωB97M-V. All but one of those cases set a powder against the best site of a small patch of glass, which has deep hollows and strained Si. They leave out additions across a Si–O bond, by a rule made after the first results. On quartz, the one crystal, r²SCAN+rVV10's error was 5%. None of those adsorbates had F. In 76 adsorptions of molecules on silicon and, less often, its oxide and nitride, mostly weak ones, the mean differences from our values corrected to CCSD(T) were 8% (0.05 eV) for r²SCAN+rVV10, 10% for rev-vdW-DF2, 12% for ωB97M-V, 15% for RPBE-D3 and 17% for HSE06-D3. In 70 random cases, two searches that were at least as thorough as this one differed by over 0.05 eV in five (by up to 1.2 eV, or about 50%), and in a sixth only one of them found a minimum with the molecule whole. So a lower structure is missed in a few per cent or more. In 25 cases, 1.3 to 2 times the area moved the energy by 0.02 eV on average (1%), and 0.19 at most. In 27 cases on nine crystalline faces, a slab half as thick again moved it by 0.01 eV on average (1%) and 0.08 at most, but on rutile TiO₂(110) the thickness moved it by up to 0.3 eV (12%).", "adsorption_energy_eV": {"r²SCAN+rVV10": -0.24, "rev-vdW-DF2": -0.15, "RPBE-D3": -0.11, "HSE06-D3": -0.14, "ωB97M-V": -0.21}, "agreement": "The 5 functionals agree on the sign. They span 0.13 eV, or 54% of r²SCAN+rVV10's value.", "in_r²SCAN+rVV10": {"geometry": {"about": "A bond here is a distance within 0.4 Å of the sum of two covalent radii, or 0.3 Å with H.", "binding": "No atom of it is within bonding distance of the surface, and it has no ordinary hydrogen bond.", "pair_that_comes_nearest_to_a_bond_ang": {"adsorbate F to surface Si": 3.23}, "height_of_its_lowest_F_over_the_outermost_O_ang": 1.46, "its_most_changed_bonds_free_and_adsorbed_ang": {"C–F": [[1.324, 1.333], [1.324, 1.32], [1.324, 1.321], [1.324, 1.322]]}, "largest_move_in_the_slab_but_for_H_ang": {"O": 0.02}, "shortest_distance_to_its_periodic_images_ang": 10.91}, "parts_of_the_energy_eV": {"straining_the_slab": 0.0, "straining_the_adsorbate": 0.0, "joining_the_two_in_those_shapes": -0.24}, "rVV10's_term_within_the_whole_eV": -0.15, "bader_charges_e": {"net_on_the_adsorbate's_atoms": -0.01}, "dipole_of_the_free_adsorbate_debye": 0.0, "shift_of_the_vacuum_level_on_adsorption_eV": -0.05, "vibrations": {"about": "Harmonic and unscaled. The slab is fixed. Modes against the surface are rough, and those under 100 cm⁻¹ aren't listed.", "free_per_cm": [1242, 1238, 1238, 901, 623, 623, 623, 429, 429], "adsorbed_per_cm": [1247, 1242, 1209, 900, 624, 622, 621, 430, 429], "change_of_zero_point_energy_on_adsorption_eV": 0.01}, "structure": {"about": "In Å, from the slab's nearest atom, with z along the outward normal.", "cell_ang": [[12.878, 0.0, 0.0], [-6.439, 11.153, 0.0], [0.0, 0.0, 26.0]], "adsorbate": ["C -2.80 0.32 2.64", "F -3.69 1.30 2.68", "F -3.39 -0.83 2.90", "F -2.25 0.27 1.43", "F -1.85 0.55 3.53"], "nearest_atoms_of_the_slab": ["H 0.00 0.00 0.00", "H -1.29 -1.96 0.09", "H -4.60 1.59 -0.01", "H -2.21 2.81 0.09", "O -2.76 -0.18 -1.41", "O -4.93 -0.18 0.10", "O -0.33 -1.77 0.10", "O -4.19 2.46 -0.21", "O 0.41 0.86 -0.20", "O -1.26 3.01 0.10", "Si -4.01 -1.08 -0.92", "O -3.27 -2.33 -0.21", "Si -0.33 2.11 -0.91", "H -3.68 -3.20 -0.02", "H -5.88 -0.38 0.09"]}}, "orbital_levels_from_the_vacuum_eV": {"about": "A thin slab's edges differ from a thick crystal's, and may be those of either face. An empty level within 1.2 eV of the vacuum is left out.", "r²SCAN+rVV10": {"clean_slab_over_the_whole_zone": {"highest_filled": -8.37, "lowest_empty": -1.91}, "free_adsorbate": {"highest_filled": -10.92}, "with_the_adsorbate_on_the_mesh": {"highest_filled": -8.33, "lowest_empty": -1.86, "shares_of_those_on_the_adsorbate": [0.0, 0.01]}}, "HSE06": {"clean_slab_over_the_whole_zone": {"highest_filled": -9.29, "lowest_empty": -1.64}, "free_adsorbate": {"highest_filled": -12.25}, "with_the_adsorbate_on_the_mesh": {"highest_filled": -9.25, "lowest_empty": -1.59, "shares_of_those_on_the_adsorbate": [0.0, 0.01]}}}, "runs_below": "They are those on the slab with its adsorbate, and any that ran out of memory. The references' had like inputs, and are left out with their warnings. The first steps were stopped after six on purpose, which the DFT code can call a failure.", "run_times": ["relaxations with a learned potential, and not DFT (152 atoms): 19 s on one shared H100.", "search for poses with the learned potential PET-MAD-S 1.6.0 and D3 (152 atoms): 1,932 s on 16 vCPUs (AMD EPYC).", "r²SCAN+rVV10 first steps from several poses in the DFT code, 3 runs (152 atoms): 188 to 357 s each on 8 vCPUs (AMD EPYC).", "r²SCAN+rVV10 relaxation, 4 runs (152 atoms): 27 to 41 s each on 8 vCPUs (AMD EPYC).", "r²SCAN+rVV10 forces at displaced structures, for vibrations, in the DFT code (152 atoms): 774 s on 8 vCPUs (AMD EPYC).", "r²SCAN+rVV10 single point, 2 runs (152 atoms): 128 to 252 s each on 8 vCPUs (AMD EPYC).", "rev-vdW-DF2 and RPBE single points (152 atoms): 34 s on 8 vCPUs (AMD EPYC).", "HSE06 single point (152 atoms): 14 s on one H200.", "ωB97M-V single point (152 atoms): 23 s on one H200."]}